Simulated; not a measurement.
{"formula": "TiMn2Pt9", "space_group": "P4/mmm", "property": "magnetocrystalline anisotropy and orbital moments", "method": {"name": "r²SCAN with spin–orbit coupling, in the projected form, by second variation, summed by tetrahedra", "program": "dft", "known_error": "On 20 ferromagnetic metals in our tests, given their measured structures and orders, it had the measured easy direction for 16 and the anisotropy constant within a factor of two for 10, but another order can reverse its sign. r²SCAN has no unique form for spins that can tilt. On 60 random magnets with small cells, in the DFT code but with smearing, older PAW data and coarser k-meshes, the spin–orbit part in its multicollinear form, which we trust less, differed from the projected form's by a median of 21%, and had the other sign for 6. In the projected form, second variation came within 10% of self-consistent runs for 56 of the 58 of those that had both."}, "notes": ["With so heavy an element, second variation can be a third off a self-consistent result.", "The anisotropy is for 0 K, and includes the dipolar energy. We haven't tested the orbital moments against measurements.", "An element's sites are numbered as they come in the structure.", "The remaining notes are on the crystal's structure and ground state.", "r²SCAN can give a metal moments that are too large, or that the real one lacks, and can choose the wrong order."], "structure": {"cell": {"a": 3.915, "c": 11.737}, "sites": [["Ti", "1a", 0, 0, 0], ["Mn", "2g", 0, 0, 0.3358], ["Pt", "1c", 0.5, 0.5, 0], ["Pt", "2e", 0, 0.5, 0.5], ["Pt", "2h", 0.5, 0.5, 0.3321], ["Pt", "4i", 0, 0.5, 0.164]], "relaxed_in": "r²SCAN", "starting_structure": "a calculated one from the Alexandria database"}, "values": {"anisotropy_constant_MJ_per_m3": -1.04, "anisotropy_energy_meV_per_magnetic_atom": -0.59, "easy_plane_at_right_angles_to": "c", "direction_is_clear_of_the_k_point_error": true, "field_that_turns_it_out_of_the_plane_T": 4.2, "spin_magnetisation_T": 0.62, "orbital_moments_μB": {"spins along c": {"Ti": 0.003, "Mn": 0.022, "Pt1": 0.015, "Pt2": 0.015, "Pt3": 0.027, "Pt4": 0.014}, "spins along a": {"Ti": 0.005, "Mn": 0.024, "Pt1": 0.011, "Pt2": 0.023, "Pt3": 0.013, "Pt4": 0.013}}}, "ground_state": {"method": "r²SCAN", "program": "dft", "energy_above_hull_meV_per_atom": 5, "magnetic_order": "ferromagnetic"}, "notes_on_the_results": {"notes": ["Spin–orbit coupling is added to the collinear state by second variation. In r²SCAN the spin moments within atomic spheres are Ti −0.05, Mn 4.11, Pt1 0.06, Pt2 0.24, Pt3 0.22, Pt4 0.12 μB.", "The spins lie in the plane at right angles to c. Along c they cost 0.59 meV per magnetic atom more, so K = −1.04 MJ/m³, to within about 0.10 from the k-points and how they are summed.", "In meV per magnetic atom, the energy along a less that along c is made of −0.63 from spin–orbit coupling in second variation with smearing, +0.09 from removing the smearing and −0.04 from the dipolar fields between the atoms (without a sample's shape). Half the change in each element's spin–orbit energy is Ti +0.00, Mn +0.09, Pt −0.68. That splits what two elements cause together equally between them, and would add up to the first part if second order were exact.", "Orbital moments are means over a site's atoms, projected on orthogonalised (Löwdin) atomic orbitals, in second variation, and positive where parallel to the atom's spin.", "As a magnet it has no easy axis, and so no magnetic hardness.", "The dipolar part is summed over the spin density of the run without spin–orbit coupling. It leaves out each atom's field on itself, taking an atom to be all the points that lie nearest to it.", "In its projected form, r²SCAN sees the spin density only along the direction that is being tested, so a tilt of the spins away from that direction has no exchange field.", "The finest k-mesh has 5,400 points. The directions' energies are summed on it by tetrahedra, which have no smearing but converge more slowly with the k-mesh. The density, the spin and orbital moments and the elements' shares have a Gaussian smearing of 0.1 eV. The PAW data and the cutoff, of 627 eV, are the defaults of the DFT code."]}, "run_times": {"this_property": ["r²SCAN single point (12 atoms, 200 k-points, spin-polarised): 30 s on 4 vCPUs (Intel Xeon).", "NumPy and SciPy, dipolar sum over the spin density: 9 s on 4 vCPUs (Intel Xeon).", "r²SCAN single point with force-theorem magnetic anisotropy, continued from the converged state, 2 runs (12 atoms, 200 k-points, spin-polarised): 4.6 min (1,600-point k-mesh for the non-self-consistent bands) and 9.9 min (5,400-point k-mesh for the non-self-consistent bands) on 4 vCPUs (Intel Xeon).", "Together these used 61 vCPU-minutes."]}}